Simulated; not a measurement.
{"formula": "KCuCrF6", "space_group": "P2_1/c", "property": "band gap", "method": {"name": "HSE06, without phonons or spin–orbit coupling", "program": "dft", "known_error": "In our tests on 44 magnetic insulators of 3d metals, HSE06 missed the measured gap, mostly an edge of absorption, by 0.7 eV on average, and was usually too wide."}, "notes": ["Whether the gap is direct is judged in the zone of the magnetic cell, which is twice as large as the crystal's primitive cell and folds its bands.", "Excitations within a partly filled d shell can absorb light far below this gap.", "The remaining notes are on the crystal's structure and ground state.", "r²SCAN+U can choose the wrong magnetic order, or give one to a crystal that really has none."], "caution": "The crystal's structure or ground state is in some doubt; see the notes after the results.", "values": {"band_gap_eV": 4.11, "gap_type": "direct", "least_direct_gap_eV": 4.11, "sizes_of_the_largest_moments_within_atomic_spheres_μB": {"Cr": 2.41, "Cu": 0.83}}, "structure": {"cell": {"a": 7.285, "b": 9.916, "c": 6.717, "beta": 93.4}, "sites": [["K", "4e", 0.2424, 0.1139, 0.4987], ["Cu", "4e", 0.2525, 0.7349, 0.8227], ["Cr", "2a", 0, 0, 0], ["Cr", "2b", 0.5, 0, 0], ["F", "4e", 0.0254, 0.1683, 0.1312], ["F", "4e", 0.0745, 0.5869, 0.7448], ["F", "4e", 0.2456, 0.0188, 0.9127], ["F", "4e", 0.2442, 0.6676, 0.083], ["F", "4e", 0.4432, 0.5583, 0.7572], ["F", "4e", 0.4916, 0.6816, 0.4047]], "relaxed_in": "r²SCAN+U (U = 1 eV on Cr)", "starting_structure": "a measured one from the Crystallography Open Database"}, "ground_state": {"method": "r²SCAN+U", "program": "dft", "energy_above_hull_meV_per_atom": 0, "band_gap_eV": 1.31, "magnetic_order": "antiferromagnetic"}, "notes_on_the_results": {"notes": ["The remaining notes are on the crystal's structure and ground state.", "In its magnetic order, a distortion shifts atoms by up to 0.02 Å, which is averaged out in the structure that is given."]}, "run_times": {"this_property": ["HSE06 single point with band energies (72 atoms, 4 k-points, bands at 1 k-point, spin-polarised): 80 s on 32 vCPUs (AMD EPYC)."]}}